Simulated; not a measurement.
{"formula": "AlTaO4", "space_group": "Pnc2", "property": "Raman spectrum", "method": {"name": "harmonic modes at Γ, from force constants, Born charges and Raman tensors by perturbation theory in r²SCAN, with Placzek's formula for a powder's areas at 532 nm and 300 K, off resonance", "program": "The DFT code, with our own scripts for the modes, their symmetries and their areas", "known_error": "In our tests on 40 insulators, half of 110 measured Raman lines were met within 1.4%, and nine in ten within 7%; the line of largest area was the one that is measured strongest in 8 of 10 crystals (whose spectra we took from memory), and no efficiency was set against a measured one."}, "notes": ["Strongest means of largest area. Widths aren't calculated, and a narrow line may stand taller.", "Only a few kinds of bond are examined in naming a mode's motion, so it may also stretch others.", "Polar modes are given at their transverse frequencies, with only the Raman area that is scattered within about 15 cm⁻¹ of those. Their longitudinal and oblique waves scatter at other frequencies, and are left out of the lines, the total and the shares.", "Stability away from Γ wasn't calculated.", "The values leave out spin–orbit coupling.", "The remaining notes are on the crystal's structure and ground state.", "In a wide-gap oxide of Ti, V, Nb, Ta, Mo or W, the gap in r²SCAN is typically 0 to 15% below the measured edge of absorption, by our tests."], "caution": "Some of these results are doubtful; see the notes after them.", "values": {"lines_allowed_by_symmetry": 33, "strongest_line_cm-1": 761, "strongest_line_percent_of_area": 29, "strongest_line_efficiency_1e-9_per_cm_per_sr": 160, "total_efficiency_1e-9_per_cm_per_sr": 560, "lines": [{"frequency_cm-1": 136, "symmetry": "B1", "area_percent_of_strongest": 3, "kinetic_energy_and_motion": "Ta 69%, O 16%"}, {"frequency_cm-1": 152, "symmetry": "B2", "area_percent_of_strongest": 9, "kinetic_energy_and_motion": "Ta 96%"}, {"frequency_cm-1": 179, "symmetry": "A1", "area_percent_of_strongest": 6, "kinetic_energy_and_motion": "O 39%, Al 34%, Ta 27%"}, {"frequency_cm-1": 201, "symmetry": "A2", "area_percent_of_strongest": 2, "kinetic_energy_and_motion": "Ta 88%"}, {"frequency_cm-1": 206, "symmetry": "B2", "area_percent_of_strongest": 5, "kinetic_energy_and_motion": "O 57%, Ta 26%, Al 17%"}, {"frequency_cm-1": 225, "symmetry": "B1", "area_percent_of_strongest": 2, "kinetic_energy_and_motion": "O 79%, Al 16%"}, {"frequency_cm-1": 267, "symmetry": "B1", "area_percent_of_strongest": 2, "kinetic_energy_and_motion": "O 94%"}, {"frequency_cm-1": 296, "symmetry": "B1", "area_percent_of_strongest": 8, "kinetic_energy_and_motion": "O 65%, Ta 24%"}, {"frequency_cm-1": 301, "symmetry": "B2", "area_percent_of_strongest": 3, "kinetic_energy_and_motion": "Al 72%, O 27%; stretches Al–O"}, {"frequency_cm-1": 330, "symmetry": "A1", "area_percent_of_strongest": 6, "kinetic_energy_and_motion": "Al 53%, O 46%; stretches Al–O"}, {"frequency_cm-1": 335, "symmetry": "A2", "area_percent_of_strongest": 15, "kinetic_energy_and_motion": "Al 48%, O 46%; stretches Al–O"}, {"frequency_cm-1": 343, "symmetry": "A1", "area_percent_of_strongest": 13, "kinetic_energy_and_motion": "O 94%"}, {"frequency_cm-1": 368, "symmetry": "B2", "area_percent_of_strongest": 2, "kinetic_energy_and_motion": "O 94%"}, {"frequency_cm-1": 391, "symmetry": "A2", "area_percent_of_strongest": 12, "kinetic_energy_and_motion": "O 65%, Al 35%"}, {"frequency_cm-1": 410, "symmetry": "B2", "area_percent_of_strongest": 8, "kinetic_energy_and_motion": "Al 55%, O 42%"}, {"frequency_cm-1": 414, "symmetry": "B1", "area_percent_of_strongest": 6, "kinetic_energy_and_motion": "O 65%, Al 29%; stretches Al–O"}, {"frequency_cm-1": 450, "symmetry": "A1", "area_percent_of_strongest": 7, "kinetic_energy_and_motion": "O 100%; stretches Al–O"}, {"frequency_cm-1": 456, "symmetry": "A2", "area_percent_of_strongest": 1, "kinetic_energy_and_motion": "O 99%"}, {"frequency_cm-1": 458, "symmetry": "B1", "area_percent_of_strongest": 2, "kinetic_energy_and_motion": "O 61%, Al 30%"}, {"frequency_cm-1": 493, "symmetry": "B2", "area_percent_of_strongest": 15, "kinetic_energy_and_motion": "O 93%; stretches Ta–O"}, {"frequency_cm-1": 495, "symmetry": "A1", "area_percent_of_strongest": 71, "kinetic_energy_and_motion": "O 99%; stretches Ta–O"}, {"frequency_cm-1": 507, "symmetry": "A2", "area_percent_of_strongest": 3, "kinetic_energy_and_motion": "O 92%; stretches Al–O"}, {"frequency_cm-1": 527, "symmetry": "B2", "area_percent_of_strongest": 3, "kinetic_energy_and_motion": "O 98%; stretches Al–O"}, {"frequency_cm-1": 541, "symmetry": "B1", "area_percent_of_strongest": 1, "kinetic_energy_and_motion": "Al 64%, O 29%; stretches Al–O"}, {"frequency_cm-1": 574, "symmetry": "B2", "area_percent_of_strongest": 12, "kinetic_energy_and_motion": "O 67%, Al 32%; stretches Al–O and Ta–O"}, {"frequency_cm-1": 576, "symmetry": "B1", "area_percent_of_strongest": 2, "kinetic_energy_and_motion": "O 72%, Al 22%; stretches Ta–O"}, {"frequency_cm-1": 606, "symmetry": "A2", "area_percent_of_strongest": 1, "kinetic_energy_and_motion": "O 98%; stretches Al–O"}, {"frequency_cm-1": 666, "symmetry": "A1", "area_percent_of_strongest": 4, "kinetic_energy_and_motion": "O 98%; stretches Ta–O"}, {"frequency_cm-1": 678, "symmetry": "A2", "area_percent_of_strongest": "<1", "kinetic_energy_and_motion": "O 94%; stretches Ta–O"}, {"frequency_cm-1": 728, "symmetry": "B2", "area_percent_of_strongest": 5, "kinetic_energy_and_motion": "O 95%; stretches Ta–O and Al–O"}, {"frequency_cm-1": 761, "symmetry": "A1", "area_percent_of_strongest": 100, "kinetic_energy_and_motion": "O 100%; stretches Ta–O"}, {"frequency_cm-1": 770, "symmetry": "B1", "area_percent_of_strongest": 17, "kinetic_energy_and_motion": "O 95%; stretches Ta–O"}, {"frequency_cm-1": 893, "symmetry": "A2", "area_percent_of_strongest": "<1", "kinetic_energy_and_motion": "O 98%; stretches Ta–O"}], "optical_modes_by_where_symmetry_allows_them": {"Raman": "8A2", "Raman and infrared": "7A1 + 9B1 + 9B2"}, "mean_electronic_permittivity": 4.32}, "structure": {"cell": {"a": 4.836, "b": 4.583, "c": 5.467}, "sites": [["Al", "2a", 0, 0, 0], ["Ta", "2b", 0.5, 0, 0.3481], ["O", "4c", 0.1715, 0.2343, 0.271], ["O", "4c", 0.3202, 0.7166, 0.5442]], "relaxed_in": "r²SCAN", "starting_structure": "a calculated one from the Alexandria database"}, "ground_state": {"method": "r²SCAN", "program": "dft", "energy_above_hull_meV_per_atom": 40, "magnetic_order": "none"}, "notes_on_the_results": {"notes": ["The line at 495 cm⁻¹ is 71% as strong as the strongest, so the calculation's error could make them change places.", "In the vibration at 761 cm⁻¹, with the largest move of an atom taken as 0.1 Å, the first-order changes of length include +0.03 to +0.09 Å for Al–O (1.86 to 2.01 Å long, and changing most at 1.86) and −0.09 to +0.01 Å for Ta–O (1.90 to 2.12 Å long, and changing most at 1.90).", "For the three strongest lines, the sites with at least 15% of the kinetic energy are: O2 (56%) and O1 (43%) in the A1 line at 761 cm⁻¹; O2 (71%) and O1 (29%) in the A1 line at 495 cm⁻¹; O2 (86%) in the B1 line at 770 cm⁻¹. An element's sites are numbered in the structure's order.", "The remaining notes are on the crystal's structure and ground state.", "The crystal lies 40 meV per atom above another structure of this formula, a measured one (COD 9004254) in space group Pbcn."]}, "run_times": {"this_property": ["r²SCAN DFPT Γ-point phonons, permittivity and Born charges with their ground state (12 atoms, 96 k-points, further k-points of its own for the field's response): 22 s on 16 vCPUs (Intel Xeon).", "r²SCAN DFPT Raman tensors and χ⁽²⁾ with their ground state (12 atoms, 48 k-points, 80-point k-mesh for the density and further k-points of its own for the field's response): 14 s on 16 vCPUs (AMD EPYC).", "Together these used 9.6 vCPU-minutes."]}}